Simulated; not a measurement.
{"formula": "BaGaF5", "space_group": "P2_12_12_1", "property": "point defect", "of": {"defect": "F vacancy", "site": ["F", "4a", 0.1189, 0.648, 0.1701]}, "method": {"name": "HSE06 supercell at one k-point, with the atoms held where r²SCAN left them after a search in PBEsol, and corrected for its size", "program": "VASP 6.6.1, with our DFT code for the band gap and the permittivities, and pydefect 0.10.1 for the correction", "known_error": "Seven anion vacancies' levels were 0.5 eV from measured ones on average."}, "notes": ["Charges from +1 to −1 were calculated, in a supercell of 112 atoms whose images lie 11.4 Å apart. There, at one mean-value k-point, away from Γ, VASP relaxed seven defect structures with PBEsol, and then, with r²SCAN, the best at each charge that the defect held. A relaxation stops, often at its first step in the second functional, once it is predicted to gain under 4 meV more in the first or 8 meV in the second, and that gain is counted. One that runs out of steps may have up to 50 meV left. The size correction (after Kumagai and Oba) uses a static permittivity of 8.8 to 9.1 by axis. Of three sites it is on the one that is lowest at a charge of +1, by 0.15 and 0.81 eV in PBEsol. Its other charges were started only there, and on another site its levels may differ. Of the five sites that F has, only three were calculated.", "The remaining notes are on the crystal's structure and ground state.", "The gap of a halide in r²SCAN is typically 25 to 35% too narrow, by our tests."], "caution": "Some of these results are doubtful; see the notes after them.", "values": {"host_band_gap_eV": 8.54, "stable_charges": [1, -1], "transition_levels": [{"charges": "+1/-1", "above_valence_band_eV": 6.64, "below_conduction_band_eV": 1.9}]}, "structure": {"cell": {"a": 4.93, "b": 5.679, "c": 13.933}, "sites": [["Ba", "4a", 0.2243, 0.1561, 0.1586], ["Ga", "4a", 0.1802, 0.1428, 0.4152], ["F", "4a", 0.0158, 0.8619, 0.002], ["F", "4a", 0.0356, 0.8945, 0.4846], ["F", "4a", 0.1189, 0.648, 0.1701], ["F", "4a", 0.1612, 0.0731, 0.8295], ["F", "4a", 0.1905, 0.6018, 0.8447]], "relaxed_in": "r²SCAN", "starting_structure": "a measured one from the Crystallography Open Database"}, "ground_state": {"method": "r²SCAN", "program": "our DFT code", "energy_above_hull_meV_per_atom": 0, "magnetic_order": "none"}, "notes_on_the_results": {"notes": ["VASP then ran HSE06 on three of the defect's structures and on the perfect cell, with the atoms held. Those are the states that were stable in r²SCAN or might become so, and the hybrid hasn't tested any other charge. The valence-band top is the perfect cell's highest level, moved by r²SCAN's step from its k-point to the true top, and the gap of 8.5 eV is HSE06's by our DFT code.", "As the Fermi level rises through the gap, the defect's charge goes from +1 to −1. (+1/−1) lies 6.64 eV above the valence-band top and 1.90 eV below the conduction-band bottom. It takes more than one electron at once (negative U), and there the charge 0 lies 0.16 eV higher.", "Counting from the valence-band top, the study from r²SCAN's energies, in the same gap, has (+1/−1) at 6.52 eV.", "At a charge of +1, its nearest Ga (at first 1.89 Å away) moves about 0.15 Å outwards. At a charge of −1, its nearest Ga (at first 1.89 Å away) moves about 0.55 Å inwards.", "HSE06 often makes so wide a gap too narrow, by a few tenths of an eV or, in the widest, by over 2 eV, so levels may lie further from one edge or both than is given, and one just inside the true gap may be missed.", "The remaining notes are on the crystal's structure and ground state.", "Learned potentials relaxed some other structures of this formula and put them higher, and DFT didn't calculate them, so one may still be lower."]}, "run_times": {"this_property": ["Our DFT code, r²SCAN single point (28 atoms, 24 k-points): 24 s on 4 vCPUs (AMD EPYC).", "Our DFT code, HSE06 single point with band energies (28 atoms, 18 k-points, bands at 1 k-point): 2.1 min on 16 vCPUs (AMD EPYC).", "Our DFT code, r²SCAN single point with band energies (28 atoms, 64 k-points, bands at 4 k-points): 36 s on 4 vCPUs (AMD EPYC).", "Our DFT code, r²SCAN DFPT Γ-point phonons, permittivity and Born charges with their ground state (28 atoms, 24 k-points, further k-points of its own for the field's response): 1.9 min on 16 vCPUs (AMD EPYC).", "pydefect, finite-size charge corrections, 8 runs: 2 to 3 s each on 4 vCPUs, summing to 22 s.", "Its runs, timed or not, include those on the perfect crystal, and the semilocal search for the defect's structures."]}}